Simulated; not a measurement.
{"formula": "Li3VO4", "space_group": "Pmn2_1", "property": "phonon spectrum", "method": {"name": "harmonic phonons by finite displacements in r²SCAN", "program": "The DFT code for the forces and phonopy 4.13 for the interpolation, with our own scripts for the force constants and sums", "known_error": "In our tests of r²SCAN on insulators without moments, the highest optical frequency at Γ, without any longitudinal shift, was typically 1.3% from the measured one (91 crystals) and the entropy at 298 K 1.2% (62), with nine in ten within about 6 and 4%, but one soft polar mode was 30% too low."}, "notes": ["The force constants are from frozen waves at 12 distinct wavevectors, on a superlattice that is at least 10 Å across.", "The LO–TO splitting is from Born charges and ε∞ found by perturbation theory with r²SCAN.", "The optical frequencies at Γ are without the shift of the longitudinal modes.", "The sums over the modes are given whether or not the crystal survives to each temperature, and leave out anharmonicity and thermal expansion.", "An instability between the calculated wavevectors could be missed, as could a weak one to a uniform strain.", "The Debye temperature is that of a Debye spectrum with the same mean frequency, and can lie far from the usual one, which rests on the sound waves.", "The dispersion's lines are in the reciprocal axes of the conventional cell, and run from Γ up to the wave that doubles the primitive cell. A point with * is interpolated, which is least sure for the lowest branches, and can make a real mode imaginary. At ζ = 0 the longitudinal modes have their shift for that direction.", "Wavevectors q are in the reciprocal axes of the conventional cell.", "The remaining notes are on the crystal's structure and ground state.", "In a chromate or an alkali metal's vanadate, the gap in r²SCAN can be too wide, as four were by 15 to 23% in our tests."], "structure": {"cell": {"a": 6.286, "b": 5.413, "c": 4.923}, "sites": [["Li", "2a", 0, 0.1675, 0], ["Li", "4b", 0.2475, 0.3322, 0.4996], ["V", "2a", 0, 0.8303, 0.4907], ["O", "2a", 0, 0.1313, 0.5988], ["O", "2a", 0, 0.8274, 0.1436], ["O", "4b", 0.2247, 0.6802, 0.6005]], "relaxed_in": "r²SCAN", "starting_structure": "a measured one from the Crystallography Open Database"}, "values": {"has_imaginary_modes": false, "highest_frequency_cm-1": 940, "optical_frequencies_at_gamma_cm-1": [145, 162, 172, 188, 223, 242, 246, 252, 298, 302, 323, 328, 345, 359, 361, 370, 376, 379, 396, 397, 406, 410, 413, 419, 430, 433, 433, 451, 453, 455, 456, 464, 469, 471, 478, 482, 513, 796, 801, 809, 826, 842, 842, 850, 852], "highest_longitudinal_frequency_at_gamma_cm-1": 940, "frequencies_at_zone_boundary_cm-1": {"q = (0, 1/2, 0)": [83, 97, 131, 135, 145, 160, 168, 218, 226, 237, 252, 260, 312, 313, 328, 346, 350, 351, 364, 380, 383, 385, 404, 409, 425, 426, 428, 430, 434, 436, 441, 445, 446, 465, 471, 474, 476, 485, 507, 573, 807, 809, 809, 830, 840, 844, 862, 932], "q = (1/2, 0, 0)": [100, 100, 106, 106, 153, 153, 220, 220, 255, 255, 276, 276, 311, 311, 324, 324, 348, 348, 383, 383, 387, 387, 404, 404, 418, 418, 426, 426, 440, 440, 448, 448, 454, 454, 469, 469, 475, 475, 530, 530, 805, 805, 817, 817, 844, 844, 906, 906], "q = (0, 0, 1/2)": [116, 116, 119, 119, 160, 160, 175, 175, 177, 177, 234, 234, 302, 302, 319, 319, 327, 327, 385, 385, 399, 399, 419, 419, 425, 425, 431, 431, 447, 447, 456, 456, 465, 465, 469, 469, 480, 480, 541, 541, 825, 825, 827, 827, 848, 848, 891, 891], "q = (1/2, 1/2, 0)": [121, 121, 125, 125, 177, 177, 201, 201, 218, 218, 296, 296, 304, 304, 324, 324, 348, 348, 378, 378, 397, 397, 398, 398, 404, 404, 416, 416, 431, 431, 446, 446, 461, 461, 464, 464, 481, 481, 556, 556, 801, 801, 811, 811, 851, 851, 904, 904], "q = (1/2, 0, 1/2)": [135, 135, 138, 138, 159, 159, 166, 166, 207, 207, 228, 228, 289, 289, 330, 330, 356, 356, 367, 367, 385, 385, 416, 416, 425, 425, 435, 435, 441, 441, 449, 449, 460, 460, 470, 470, 478, 478, 555, 555, 816, 816, 823, 823, 861, 861, 891, 891], "q = (0, 1/2, 1/2)": [141, 141, 144, 144, 163, 163, 178, 178, 204, 204, 210, 210, 284, 284, 290, 290, 313, 313, 373, 373, 413, 413, 416, 416, 430, 430, 430, 430, 444, 444, 456, 456, 458, 458, 474, 474, 478, 478, 552, 552, 825, 825, 832, 832, 866, 866, 885, 885], "q = (1/2, 1/2, 1/2)": [148, 148, 157, 157, 167, 167, 184, 184, 204, 204, 216, 216, 286, 286, 312, 312, 343, 343, 360, 360, 366, 366, 414, 414, 424, 424, 435, 435, 438, 438, 455, 455, 473, 473, 477, 477, 490, 490, 523, 523, 839, 839, 851, 851, 858, 858, 872, 872]}, "dispersion_cm-1": {"(ζ, 0, 0)": {"ζ = 0": [0, 0, 0, 145, 162, 172, 188, 223, 242, 246, 252, 299, 302, 323, 329, 345, 359, 361, 370, 376, 379, 396, 397, 410, 413, 415, 419, 430, 433, 441, 451, 455, 456, 464, 469, 471, 472, 482, 513, 539, 801, 809, 825, 842, 842, 850, 852, 925], "ζ = 1/4*": [50, 52, 87, 147, 148, 164, 212, 212, 233, 262, 266, 291, 305, 324, 327, 335, 340, 348, 376, 386, 389, 396, 401, 405, 416, 419, 421, 424, 432, 445, 447, 452, 455, 461, 467, 470, 473, 479, 519, 537, 803, 809, 816, 828, 842, 845, 880, 921], "ζ = 1/2": [100, 100, 106, 106, 153, 153, 220, 220, 255, 255, 276, 276, 311, 311, 324, 324, 348, 348, 383, 383, 387, 387, 404, 404, 418, 418, 426, 426, 440, 440, 448, 448, 454, 454, 469, 469, 475, 475, 530, 530, 805, 805, 817, 817, 844, 844, 906, 906]}, "(0, ζ, 0)": {"ζ = 0": [0, 0, 0, 145, 162, 172, 188, 223, 242, 246, 252, 298, 302, 324, 328, 345, 361, 367, 370, 376, 379, 396, 398, 406, 410, 413, 419, 433, 433, 434, 451, 453, 455, 456, 468, 471, 478, 482, 513, 572, 796, 801, 809, 826, 842, 850, 850, 940], "ζ = 1/4*": [53, 56, 98, 143, 159, 167, 180, 218, 223, 244, 249, 277, 313, 319, 336, 336, 355, 357, 365, 382, 385, 399, 404, 408, 410, 414, 421, 428, 431, 443, 444, 450, 454, 463, 466, 470, 482, 482, 508, 572, 801, 803, 814, 825, 843, 846, 856, 936], "ζ = 1/2": [83, 97, 131, 135, 145, 160, 168, 218, 226, 237, 252, 260, 312, 313, 328, 346, 350, 351, 364, 380, 383, 385, 404, 409, 425, 426, 428, 430, 434, 436, 441, 445, 446, 465, 471, 474, 476, 485, 507, 573, 807, 809, 809, 830, 840, 844, 862, 932]}, "(0, 0, ζ)": {"ζ = 0": [0, 0, 0, 145, 162, 172, 188, 223, 242, 246, 252, 298, 302, 323, 328, 345, 359, 370, 373, 376, 380, 397, 406, 410, 413, 417, 429, 430, 433, 451, 453, 455, 455, 464, 469, 469, 471, 478, 513, 527, 796, 808, 825, 841, 842, 850, 852, 923], "ζ = 1/4": [60, 65, 104, 146, 154, 159, 175, 202, 208, 222, 232, 259, 311, 320, 326, 330, 334, 359, 380, 381, 383, 404, 409, 417, 420, 424, 430, 433, 441, 447, 454, 457, 458, 464, 468, 476, 477, 477, 512, 542, 805, 814, 838, 843, 843, 848, 856, 915], "ζ = 1/2": [116, 116, 119, 119, 160, 160, 175, 175, 177, 177, 234, 234, 302, 302, 319, 319, 327, 327, 385, 385, 399, 399, 419, 419, 425, 425, 431, 431, 447, 447, 456, 456, 465, 465, 469, 469, 480, 480, 541, 541, 825, 825, 827, 827, 848, 848, 891, 891]}}, "density_of_states": {"bin_width_cm-1": 50, "percent_of_modes": [0, 2, 6, 8, 7, 3, 10, 9, 19, 15, 4, 1, 0, 0, 0, 0, 10, 5, 1]}, "mean_frequency_cm-1": 428, "mean_frequency_by_element_cm-1": {"Li": 409, "V": 419, "O": 445}, "debye_temperature_of_the_mean_frequency_K": 821, "widest_gap_cm-1": 223, "branch_groups": [{"branches": 38, "range_cm-1": [0, 491], "kinetic_energy_percent": {"O": 47, "Li": 43, "V": 10}}, {"branches": 2, "range_cm-1": [505, 573], "kinetic_energy_percent": {"Li": 73, "O": 24}}, {"branches": 8, "range_cm-1": [796, 940], "kinetic_energy_percent": {"O": 73, "V": 25}}], "zero_point_energy_meV_per_atom": 79.6, "vibrational_free_energy_meV_per_atom": {"50 K": 80, "100 K": 79, "200 K": 73, "298 K": 61, "600 K": -10, "1000 K": -158}, "vibrational_entropy_J_per_K_mol_atoms": {"50 K": 0.5, "100 K": 2.6, "200 K": 8.9, "298 K": 15.0, "600 K": 29.2, "1000 K": 41.2}, "isochoric_heat_capacity_J_per_K_mol_atoms": {"50 K": 1.4, "100 K": 5.3, "200 K": 13.1, "298 K": 17.5, "600 K": 22.5, "1000 K": 24.0}, "isochoric_specific_heat_at_298_K_J_per_g_K": 1.03, "mean_on_site_force_constant_N_per_m": {"Li": 73, "V": 824, "O": 246}, "rms_displacement_along_one_axis_at_298_K_Å": {"Li": 0.112, "V": 0.077, "O": 0.095}, "rms_displacement_along_one_axis_at_0_K_Å": {"Li": 0.082, "V": 0.039, "O": 0.059}, "rms_displacement_by_axis_at_298_K_Å": {"Li": {"a": 0.107, "b": 0.108, "c": 0.12}, "V": {"a": 0.073, "b": 0.074, "c": 0.084}, "O": {"a": 0.091, "b": 0.092, "c": 0.101}}}, "measured": ["Measured: highest zone-centre phonon 884 cm⁻¹ (powder, infrared absorption)."], "ground_state": {"method": "r²SCAN", "program": "dft", "energy_above_hull_meV_per_atom": 0, "magnetic_order": "none"}, "notes_on_the_results": {"notes": ["The zone's boundary is listed only where a wave doubles the cell. The softest mode there has 48% of its kinetic energy on O, 40% on V and 12% on Li, and moves the atoms mostly along a."]}, "run_times": {"this_property": ["r²SCAN single point, 29 runs (16 atoms, 64 k-points): 6 to 13 s each on 4 vCPUs (AMD EPYC), summing to 5.0 min.", "r²SCAN single point, 142 runs: from 8 s (32 atoms, 32 k-points) to 24 s (64 atoms, 16 k-points) on 16 vCPUs, summing to 31 min.", "r²SCAN DFPT permittivity and Born charges with their ground state (16 atoms, 72 k-points, further k-points of its own for the field's response): 24 s on 4 vCPUs (Intel Xeon Platinum 8488C).", "phonopy, phonon spectrum and thermal properties from given force constants (16 atoms): 4 s on 4 vCPUs (AMD EPYC).", "phonopy, phonon density of states from given force constants (16 atoms): 3 s on 4 vCPUs (AMD EPYC).", "phonopy, phonon dispersion from given force constants (16 atoms): 2 s on 4 vCPUs (AMD EPYC).", "Together these used 8.5 vCPU-hours."]}}